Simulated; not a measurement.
{"fragment": "CN", "formula": "CN", "face": "Ir(211)", "about": "Part of a network of reactions for the thermal atomic layer deposition of Ir on itself. The slab was cut from the crystal at rev-vdW-DF2's lattice (a = 3.859 Å), and is 8.5 Å thick, with its lowest 50% of atoms held. It has (111) terraces three atoms wide, between (100) steps. In rev-vdW-DF2's tests of this slab with Cl, CO and an adatom, a finer k-mesh than the energies' moved an energy of adsorption by up to 0.008 eV (0.4%), a wider cell (where the site was the same) by 0.009 eV (0.5%), and more held layers by 0.02 eV (1.2%), where the percentages are of those energies' mean size.", "method": "Plane-wave PAW DFT. rev-vdW-DF2 made the structures and vibrations, from starts that learned potentials proposed, and r²SCAN+rVV10, optB88-vdW and RPBE are single points on those structures. optB88-vdW is close kin to rev-vdW-DF2, so their agreement shows little, and RPBE has no dispersion, so it binds large fragments too weakly. A star marks what is adsorbed. Each fragment is alone in its cell on a clean face, where a film that grows is crowded and rough. Energies are electronic, with no zero-point energy unless they say so. The slab is Ir72, with its lowest 36 atoms held, in a cell of 1.09 nm² by 25 Å, with a dipole correction. Its k-mesh is 2×2 shifted for structures and 3×3 shifted for energies, which are extrapolated from a Gaussian smearing of 0.2 eV. Each energy had a search for lower electronic states. rev-vdW-DF2's also tested for a magnet, and the other methods have spin only where it found one. Free molecules and solids were relaxed in rev-vdW-DF2 too, in cells and meshes of their own, and each method has one cutoff for them and the slab. Atoms count as bonded within 1.22 times the sum of their covalent radii plus 0.1 Å, and hollows of different stacking aren't told apart. Wavenumbers are with the slab held still, so by the reduced mass the stretch of a bond to one of its atoms is too low, by up to about half where that atom is much the lighter.", "search": "The learned potential PET-MAD relaxed 40 starts, which were made by docking it at random sites. It then tried 16 changes to the lowest. Another learned potential relaxed 48 more starts. DFT relaxed 2 of the proposed structures.", "known_errors": ["Against 9 binding energies of H, O and small molecules on Ru, Rh and Ir, derived from measurements, the mean absolute error was 0.33 eV (29% of the mean size) in rev-vdW-DF2, 0.49 (43%) in r²SCAN+rVV10, 0.33 (29%) in optB88-vdW and 0.29 (25%) in RPBE. In rev-vdW-DF2, all of them were too strong. RPBE's error is mostly that of NH₃ and two alkanes, which it binds too weakly or not at all. In rev-vdW-DF2, 7 differences between them of over 0.2 eV (0.61 on average) were 25% off, and 100% had the right sign. So rev-vdW-DF2 missed our pass mark (0.2 eV and 25%, with differences under 50% off and 85% right in sign). Trends between faces are barely tested. No measured case had a halogen, a precursor or a large ligand, or was on Mo or a compound.", "A random 75 early fragments were searched again, about three times as hard and from another seed. In rev-vdW-DF2 that found a state over 0.1 eV lower (3% of a mean formation energy) in 6 of them, by at most 0.8 eV. The larger ones among them had had about 50 to 65 starts on PET-MAD, where later ones have 112."], "formation_energy_eV": {"reaction": "CH4(g) + NH3(g) → CN* + 3.5 H2(g)", "rev-vdW-DF2": 1.57, "r²SCAN+rVV10": 1.7, "optB88-vdW": 1.66, "RPBE": 2.32, "range": "0.75 eV, 41% of their mean size (0.13 eV without RPBE)", "signs": "agree"}, "in_rev-vdW-DF2": {"bonded": "C to 3 Ir; N to 2 Ir", "bonds_to_the_slab_Å": {"C1–Ir(s)": [2.06, 2.06, 2.1], "N2–Ir(s)": [2.07, 2.07]}, "own_bonds_Å": {"C1–N2": 1.34}, "bader_charge_e": -0.78, "bader_charges_e": {"C1": 0.15, "N2": -0.93}, "work_function_eV": {"clean": 5.53, "with_it": 5.59}, "d_band_centre_of_the_bonded_atoms_when_clean_eV": -2.1, "largest_move_of_a_slab_atom_Å": 0.18, "wavenumbers_cm-1": "375 384 387 456 515 1094", "poses_and_their_eV_above_it_on_the_structures_mesh": [["C to 3 Ir; N to 2 Ir", 0.0], ["C to 2 Ir; N to 1 Ir", 0.06]], "structure_Å": "C1 0.00 0.00 0.08; N2 -0.70 -0.85 0.85; Ir(s) -1.20 0.80 -1.39; Ir(s) 1.02 -1.02 -1.39; Ir(s) 1.27 1.56 -0.55; Ir(s) -2.60 -0.98 0.07; Ir(s) -0.44 -2.75 0.07"}, "run_times": ["a search for a fragment's poses with the learned potential PET-MAD (74 atoms): 147 s on 16 vCPUs (AMD EPYC).", "relaxations with a learned potential, and not DFT (74 atoms): 6 s on one shared H100.", "rev-vdW-DF2 relaxation of a slab, 3 runs (72 to 74 atoms): 37 to 90 s each on 16 vCPUs (AMD EPYC).", "rev-vdW-DF2 single point on a slab, with a search for lower electronic states, 4 runs (72 to 74 atoms): 23 to 906 s each on 16 vCPUs (AMD EPYC, Intel Xeon).", "r²SCAN+rVV10 single point on a slab, with a search for lower electronic states, 2 runs (72 to 74 atoms): 120 to 215 s each on 16 vCPUs (AMD EPYC).", "optB88-vdW single point on a slab, with a search for lower electronic states, 2 runs (72 to 74 atoms): 48 to 131 s each on 16 vCPUs (AMD EPYC, Intel Xeon).", "RPBE single point on a slab, with a search for lower electronic states, 2 runs (72 to 74 atoms): 37 to 123 s each on 16 vCPUs (AMD EPYC, Intel Xeon).", "rev-vdW-DF2 force constants of an adsorbate by finite differences in the DFT code (74 atoms): 187 s on 16 vCPUs (AMD EPYC)."]}